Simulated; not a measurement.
{"formula": "LaIrSbO6", "space_group": "P312", "property": "magnetic ground state among collinear orders", "method": {"name": "r²SCAN", "program": "The DFT code, and the DFT code for spin–orbit coupling, in r²SCAN's locally collinear form", "known_error": "On insulators without a U in our tests, it told rightly whether a magnet has a net moment or is an antiferromagnet in 124 of 135, missed measured ordered moments by 0.4 μB on average, and gave an order to 9 of 22 that really have none. Its competing phases and elements may have used any of our builds. Put on one zero, their energies agreed within 0.13 meV per atom in nine of ten, but about one magnetic run in fifty ended in another state."}, "notes": ["The moments are spins alone, and a site's is that within a sphere whose radius is about 0.4 of its atom's shortest bond. That holds only a third to three quarters of a 4d or 5d ion's spin.", "The values with spin–orbit coupling rest on a further run, with no atom moved and the spins started along c. All the others leave it out.", "The magnetic orders were compared without spin–orbit coupling, which is strong on Ir, and can change which is lowest."], "caution": "Some of these results are doubtful; see the notes after them.", "values": {"magnetic_order": "ferromagnetic", "kind_of_order_is_decided_in_this_method": false, "net_moment_μB_per_formula_unit": 1.0, "magnetisation_T": 0.093, "site_moments_μB": {"Ir": 0.47, "O": [0.12, 0.01]}, "with_spin_orbit": {"sizes_of_spin_moments_μB": {"Ir": 0.26}, "net_spin_moment_μB_per_formula_unit": 0.55}, "without_it_on_the_same_k_points": {"sizes_of_spin_moments_μB": {"Ir": 0.47}, "net_spin_moment_μB_per_formula_unit": 1.0}, "list_of_orders_from_another_structure_or_filling": [{"order": "spins opposed in all of the Ir–Ir pairs at 5.18 Å and none at 5.27 Å", "energy_meV_per_magnetic_atom": -0.1}, {"order": "parallel spins", "energy_meV_per_magnetic_atom": 0}, {"order": "spins opposed in none of the Ir–Ir pairs at 5.18 Å and half at 5.27 Å", "energy_meV_per_magnetic_atom": 3.1}, {"order": "spins opposed in all of the Ir–Ir pairs at 5.18 Å and all at 5.27 Å", "energy_meV_per_magnetic_atom": 6.9}]}, "structure": {"cell": {"a": 5.294, "c": 5.181}, "sites": [["La", "1a", 0, 0, 0], ["Ir", "1d", "1/3", "2/3", 0.5], ["Sb", "1f", "2/3", "1/3", 0.5], ["O", "6l", -0.0009, 0.3649, 0.2903]], "relaxed_in": "r²SCAN", "starting_structure": "a calculated one, made by putting other elements into a structure from the Materials Project or the Crystallography Open Database and relaxing it with the learned potential PET-OMat"}, "ground_state": {"method": "r²SCAN", "program": "The DFT code, and the DFT code for spin–orbit coupling, in r²SCAN's locally collinear form", "energy_above_hull_meV_per_atom": 61}, "notes_on_the_results": {"notes": ["By their coarse meshes of k-points, the list's energies can be several meV off.", "The runs in the list of orders had another structure, spin state or filling of the orbitals than the ground state, so their energies don't measure the coupling of its spins.", "The magnetic order is undecided, since the lowest states are too close to rank with confidence. One of them has opposed spins and no net moment, and the values are for another.", "No state is clearly lower than this one, of those found from 14 collinear starts. The list's distances and energies, per Ir, are from rougher runs with fewer k-points, on one structure close to the final one. With the two compared states relaxed and with the full k-points, the best other state lies 0.1 meV per Ir lower. That is so slight that parallel spins are shown by convention. In the rougher runs, an opposed order at +3.1 meV per Ir has a gap in r²SCAN that is 0.17 eV wider than parallel spins'. The list leaves out further states, from +7.5 up.", "Parallel spins gain 70 meV per Ir on leaving the crystal's symmetry, under which the electrons share a degenerate level's orbitals equally. That comes from filling some of those orbitals rather than others, together with the distortion, and mostly from the filling if the atoms hardly move.", "A distortion to a lower symmetry strains the crystal by up to 1.3% and shifts atoms by up to 0.04 Å, which is averaged out in the structure that is given. Before that averaging, Ir has 6 O (2 at 1.96, 2 at 2.03 and 2 at 2.04 Å).", "Without a U, the gap in r²SCAN of a compound with moments on an open d shell can be several times too narrow.", "The two runs' gaps are 0.35 eV with the coupling and 0.31 eV without it. The gap with the coupling is given as it stands, so its difference from the ground state's own gap includes the change of PAW data. The spins' common axis was held where it started, and another may be lower in energy.", "With spin–orbit coupling, Ir's spin density can point many ways within each atom, and r²SCAN has no unique form for that. The run with it takes the locally collinear form, which follows the spin's direction at each point. The gap and Ir's spin can depend strongly on that choice, and on the code. The projected form, which is the DFT code's default and takes only the spin along one axis, tends to give narrower gaps, and the multicollinear form wider ones. None is known to be the most accurate.", "The integral of the spin density's size, whatever its direction, is 1.04 μB per formula unit with the coupling and 1.08 without it."]}}